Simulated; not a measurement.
{"formula": "Ca5P3", "space_group": "P6_3/mcm", "property": "magnetic ground state among collinear orders", "method": {"name": "r²SCAN", "program": "dft", "known_error": "On metals with no moment on V to Ni or in an f shell in our tests, it told rightly whether a magnet has a net moment or is an antiferromagnet in 4 of 7, gave moments to 7 of 18 that have no magnetic order, and made weak magnets' moments several times too large. Its competing phases and elements may have used one too. Put on one zero, their energies agreed within 0.13 meV per atom in nine of ten, but about one magnetic run in fifty ended in another state."}, "notes": ["The moments are spins alone, and a site's is that within a sphere whose radius is about 0.4 of its atom's shortest bond.", "A label such as Ca2 counts that element's sites, in the structure's order.", "The polarisation is averaged over about 0.1 eV.", "r²SCAN can give a metal moments that are too large, or that the real one lacks, and can choose the wrong order."], "caution": "Some of these results are doubtful; see the notes after them.", "values": {"magnetic_order": "ferromagnetic", "kind_of_order_is_decided_in_this_method": false, "net_moment_μB_per_formula_unit": 0.97, "magnetisation_T": 0.057, "site_moments_μB": {"Ca2": 0.06}, "spin_polarisation_at_fermi_level_percent": 7, "list_of_orders": [{"order": "parallel spins", "energy_meV_per_magnetic_atom": 0}, {"order": "no moments", "energy_meV_per_magnetic_atom": 43}]}, "structure": {"cell": {"a": 8.275, "c": 6.672}, "sites": [["Ca", "4d", "1/3", "2/3", 0], ["Ca", "6g", 0.2552, 0, 0.25], ["P", "6g", 0.6105, 0, 0.25]], "relaxed_in": "r²SCAN", "starting_structure": "a calculated one, made by putting other elements into a structure from the Materials Project or the Crystallography Open Database and relaxing it with the learned potential PET-OMat"}, "ground_state": {"method": "r²SCAN", "program": "dft", "energy_above_hull_meV_per_atom": 0}, "notes_on_the_results": {"notes": ["By their coarse meshes of k-points, the list's energies can be several meV off.", "Learned potentials relaxed some other structures of this formula and put them higher, and DFT didn't calculate them, so one may still be lower.", "The magnetic order is undecided, since a rougher run with opposed spins, which are slight within the atomic spheres, ended near or below parallel spins and wasn't followed up. The values are for the lowest of the other states.", "No state is clearly lower than this one, of those found from seven collinear starts. The list's distances and energies, per magnetic atom, are from rougher runs with fewer k-points, on the structure relaxed from parallel spins. With the two compared states relaxed and with the full k-points, the best other state lies 42 meV per magnetic atom higher. Most of the moment lies outside the spheres of the atoms that count as magnetic, so these energies aren't couplings between those atoms' spins. One rougher run, whose opposed spins are slight within the atomic spheres, ended 1.7 meV per magnetic atom below parallel spins, and isn't counted among the other states. So their lead may be smaller. The atoms that count as magnetic here are 3/5 of the Ca.", "It isn't a half-metal: the majority spin has a gap of 0.40 eV, but the Fermi level lies 0.07 eV below it.", "The ground state's bands, in r²SCAN, touch or overlap only slightly, and that functional can close a real gap."]}}